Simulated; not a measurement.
{"formula": "Cu2InAlS4", "space_group": "I-4", "property": "phonon spectrum", "method": {"name": "harmonic phonons by finite displacements in r²SCAN", "program": "The DFT code for the forces and phonopy 4.13 for the interpolation, with our own scripts for the force constants and sums", "known_error": "In our tests of r²SCAN on insulators without moments, the highest optical frequency at Γ, without any longitudinal shift, was typically 1.3% from the measured one (91 crystals) and the entropy at 298 K 1.2% (62), with nine in ten within about 6 and 4%, but one soft polar mode was 30% too low."}, "notes": ["The force constants are from frozen waves at 4 distinct wavevectors, on a superlattice that is at least 10 Å across.", "The LO–TO splitting is from Born charges and ε∞ found by perturbation theory with r²SCAN.", "The optical frequencies at Γ are without the shift of the longitudinal modes.", "The sums over the modes are given whether or not the crystal survives to each temperature, and leave out anharmonicity and thermal expansion.", "An instability between the calculated wavevectors could be missed, as could a weak one to a uniform strain.", "The Debye temperature is that of a Debye spectrum with the same mean frequency, and can lie far from the usual one, which rests on the sound waves.", "The dispersion's lines are in the reciprocal axes of the conventional cell, and run from Γ up to the wave that doubles the primitive cell. A point with * is interpolated, which is least sure for the lowest branches, and can make a real mode imaginary. At ζ = 0 the longitudinal modes have their shift for that direction.", "Wavevectors q are in the reciprocal axes of the conventional cell.", "The remaining notes are on the crystal's structure and ground state.", "r²SCAN puts Cu's and Ag's filled d levels too high, so such a compound's gap is typically 0.6 to 1.1 eV too narrow, and can close."], "values": {"has_imaginary_modes": false, "highest_frequency_cm-1": 450, "optical_frequencies_at_gamma_cm-1": [75, 75, 88, 105, 108, 108, 170, 170, 204, 256, 260, 260, 283, 302, 314, 314, 341, 348, 421, 425, 425], "highest_longitudinal_frequency_at_gamma_cm-1": 450, "frequencies_at_zone_boundary_cm-1": {"q = (1/2, 1/2, 0)": [60, 61, 62, 69, 71, 81, 99, 102, 132, 174, 185, 201, 249, 253, 262, 273, 296, 313, 328, 340, 353, 427, 429, 437], "q = (0, 0, 1)": [63, 63, 70, 70, 80, 90, 95, 95, 121, 182, 182, 191, 254, 254, 260, 274, 314, 314, 322, 326, 355, 430, 430, 447], "q = (1/2, 0, 1/2)": [65, 67, 75, 76, 80, 94, 104, 108, 126, 181, 185, 200, 244, 264, 265, 270, 294, 313, 327, 339, 349, 413, 438, 446]}, "dispersion_cm-1": {"(ζ, 0, 0)": {"ζ = 0": [0, 0, 0, 75, 75, 88, 105, 108, 108, 170, 174, 204, 256, 260, 264, 283, 302, 314, 326, 341, 348, 421, 425, 450], "ζ = 1/4*": [44, 46, 70, 75, 76, 85, 102, 108, 111, 175, 177, 203, 248, 262, 265, 279, 299, 313, 329, 340, 348, 415, 431, 449], "ζ = 1/2*": [66, 67, 71, 73, 84, 95, 102, 110, 122, 182, 184, 200, 244, 264, 265, 272, 294, 313, 326, 339, 349, 414, 438, 445], "ζ = 3/4*": [65, 69, 71, 76, 79, 91, 95, 103, 126, 183, 184, 193, 248, 258, 268, 271, 301, 315, 322, 334, 352, 425, 436, 442], "ζ = 1": [63, 63, 70, 70, 80, 90, 95, 95, 121, 182, 182, 191, 254, 254, 260, 274, 314, 314, 322, 326, 355, 430, 430, 447]}, "(ζ, ζ, 0)": {"ζ = 0": [0, 0, 0, 75, 75, 88, 105, 108, 108, 170, 174, 204, 256, 260, 264, 283, 302, 314, 326, 341, 348, 421, 425, 450], "ζ = 1/8*": [26, 36, 55, 74, 77, 86, 103, 105, 112, 173, 175, 204, 250, 261, 266, 281, 300, 313, 327, 342, 348, 419, 427, 450], "ζ = 1/4*": [46, 64, 70, 76, 81, 90, 96, 104, 119, 175, 178, 203, 246, 258, 267, 278, 296, 311, 332, 340, 348, 417, 430, 447], "ζ = 3/8*": [58, 63, 68, 72, 76, 85, 98, 103, 128, 174, 183, 202, 246, 255, 264, 275, 295, 311, 333, 339, 351, 421, 433, 440], "ζ = 1/2": [60, 61, 62, 69, 71, 81, 99, 102, 132, 174, 185, 201, 249, 253, 262, 273, 296, 313, 328, 340, 353, 427, 429, 437]}, "(0, 0, ζ)": {"ζ = 0": [0, 0, 0, 75, 75, 90, 105, 108, 108, 170, 170, 210, 260, 260, 266, 283, 302, 314, 314, 346, 348, 425, 425, 450], "ζ = 1/4*": [23, 23, 39, 75, 75, 89, 104, 106, 106, 172, 172, 208, 260, 260, 264, 283, 305, 314, 314, 341, 351, 426, 426, 449], "ζ = 1/2*": [43, 43, 72, 73, 73, 85, 102, 102, 105, 176, 176, 202, 258, 258, 260, 280, 311, 314, 314, 336, 354, 428, 428, 449], "ζ = 3/4*": [57, 57, 71, 71, 81, 88, 97, 97, 113, 180, 180, 195, 255, 255, 259, 277, 314, 314, 317, 330, 355, 429, 429, 448], "ζ = 1": [63, 63, 70, 70, 80, 90, 95, 95, 121, 182, 182, 191, 254, 254, 260, 274, 314, 314, 322, 326, 355, 430, 430, 447]}}, "density_of_states": {"bin_width_cm-1": 25, "percent_of_modes": [0, 1, 14, 13, 8, 2, 1, 9, 2, 4, 11, 5, 6, 10, 2, 0, 3, 9, 0]}, "mean_frequency_cm-1": 220, "mean_frequency_by_element_cm-1": {"Cu": 110, "In": 125, "Al": 324, "S": 273}, "debye_temperature_of_the_mean_frequency_K": 422, "widest_gap_cm-1": 58, "branch_groups": [{"branches": 9, "range_cm-1": [0, 133], "kinetic_energy_percent": {"Cu": 55, "In": 26, "S": 15}}, {"branches": 3, "range_cm-1": [170, 210], "kinetic_energy_percent": {"S": 46, "Al": 27, "Cu": 20}}, {"branches": 4, "range_cm-1": [242, 283], "kinetic_energy_percent": {"S": 87, "Cu": 11}}, {"branches": 5, "range_cm-1": [291, 355], "kinetic_energy_percent": {"S": 90}}, {"branches": 3, "range_cm-1": [413, 450], "kinetic_energy_percent": {"Al": 59, "S": 41}}], "zero_point_energy_meV_per_atom": 41.0, "vibrational_free_energy_meV_per_atom": {"50 K": 40, "100 K": 37, "200 K": 20, "298 K": -6, "600 K": -128, "1000 K": -348}, "vibrational_entropy_J_per_K_mol_atoms": {"50 K": 3.6, "100 K": 10.1, "200 K": 21.5, "298 K": 29.9, "600 K": 46.3, "1000 K": 58.8}, "isochoric_heat_capacity_J_per_K_mol_atoms": {"50 K": 6.5, "100 K": 12.8, "200 K": 19.7, "298 K": 22.2, "600 K": 24.2, "1000 K": 24.7}, "isochoric_specific_heat_at_298_K_J_per_g_K": 0.448, "mean_on_site_force_constant_N_per_m": {"Cu": 57, "In": 161, "Al": 195, "S": 158}, "rms_displacement_along_one_axis_at_298_K_Å": {"Cu": 0.126, "In": 0.099, "Al": 0.091, "S": 0.093}, "rms_displacement_along_one_axis_at_0_K_Å": {"Cu": 0.054, "In": 0.041, "Al": 0.051, "S": 0.05}, "rms_displacement_by_axis_at_298_K_Å": {"Cu": {"c": 0.124, "perpendicular to c": 0.127}, "In": {"c": 0.097, "perpendicular to c": 0.1}, "Al": {"c": 0.09, "perpendicular to c": 0.092}, "S": {"c": 0.094, "perpendicular to c": 0.093}}}, "structure": {"cell": {"a": 5.406, "c": 10.805}, "sites": [["Cu", "2a", 0, 0, 0], ["Cu", "2c", 0, 0.5, 0.25], ["In", "2b", 0, 0, 0.5], ["Al", "2d", 0, 0.5, 0.75], ["S", "8g", 0.2319, 0.2399, 0.8674]], "relaxed_in": "r²SCAN", "starting_structure": "a calculated one from the Materials Project"}, "ground_state": {"method": "r²SCAN", "program": "dft", "energy_above_hull_meV_per_atom": 5, "magnetic_order": "none"}, "notes_on_the_results": {"notes": ["The zone's boundary is listed only where a wave doubles the cell. The softest mode there has 44% of its kinetic energy on In, 38% on Cu and 18% on S, and moves the atoms mostly perpendicular to c. Cu moves furthest."]}, "run_times": {"this_property": ["r²SCAN single point, 15 runs (8 atoms, 128 k-points): 14 to 20 s each on 4 vCPUs (AMD EPYC), summing to 4.7 min.", "r²SCAN single point, 44 runs (16 atoms, 64 k-points): 9 to 20 s each on 16 vCPUs (AMD EPYC), summing to 9.2 min.", "r²SCAN DFPT permittivity and Born charges with their ground state (8 atoms, 128 k-points, further k-points of its own for the field's response): 34 s on 16 vCPUs (AMD EPYC).", "phonopy, phonon spectrum and thermal properties from given force constants (8 atoms): 4 s on 4 vCPUs (AMD EPYC).", "phonopy, phonon density of states from given force constants (8 atoms): 3 s on 4 vCPUs (AMD EPYC).", "phonopy, phonon dispersion from given force constants (8 atoms): 2 s on 4 vCPUs (AMD EPYC).", "Together these used 2.9 vCPU-hours."]}}